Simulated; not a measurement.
{"formula": "TiO2", "space_group": "I4_1/amd", "property": "Seebeck coefficient against doping and temperature", "of": {"carriers": "electrons"}, "method": {"name": "Boltzmann equation at a constant relaxation time, on HSE06's bands with spin–orbit coupling, as our own script fitted them to its levels and r²SCAN's", "program": "The DFT code and BoltzTraP2 26.3.1", "known_error": "In our only tests with gaps over 1 eV in r²SCAN, on three oxides and TiCoSb, whose gaps reach 2.2 eV, it fell short of all 14 measured coefficients, typically by a third."}, "notes": ["BoltzTraP2 interpolated the bands from 228 k-points that symmetry leaves distinct, and misses further points near the edges by about 3 meV.", "Each mass is that of one parabolic band with as many electrons and the same conductivity or Seebeck coefficient.", "The values without an axis are for grains of all orientations side by side.", "While one sign of carrier conducts, the coefficient depends on how the relaxation time changes with energy, and not on its length. The second set of values has scattering in proportion to the density of states, which in doped crystals missed measurements by more, nearly always falling short, and sometimes had the wrong sign.", "The highest power factor is sought among the dopings of 10¹⁷ to 10²¹ per cm³ that give the coefficient the carriers' own sign, and leave the Fermi level within 0.5 eV of the gap.", "Doping only moves the Fermi level in the static crystal's bands, which is crude at 10²¹ per cm³. Phonon drag and polarons are left out, and whether the crystal can be so doped or so heated isn't calculated.", "The remaining notes are on the crystal's structure and ground state.", "The gap in r²SCAN is typically 20 to 30% too narrow, by our tests."], "structure": {"origin_choice": 2, "cell": {"a": 3.778, "c": 9.584}, "sites": [["Ti", "4a", 0, 0.75, 0.125], ["O", "8e", 0, 0.25, 0.0823]], "relaxed_in": "r²SCAN", "starting_structure": "a measured one from the Crystallography Open Database"}, "values": {"net_doping_per_cm3": [1e+18, 1e+19, 1e+20, 1e+21], "seebeck_coefficient_microvolt_per_K": {"300 K": [-475, -280, -111, -28], "600 K": [-567, -370, -184, -56], "900 K": [-622, -424, -233, -83]}, "seebeck_coefficient_with_scattering_by_density_of_states_microvolt_per_K": {"300 K": [-424, -232, -76, -5], "600 K": [-514, -317, -135, -15], "900 K": [-564, -367, -177, -28]}, "seebeck_coefficient_by_axis_microvolt_per_K": {"a": {"300 K": [-475, -280, -111, -28], "600 K": [-567, -370, -184, -57], "900 K": [-623, -425, -233, -84]}, "c": {"300 K": [-474, -279, -110, -18], "600 K": [-564, -367, -180, -36], "900 K": [-614, -416, -223, -58]}}, "conductivity_over_relaxation_time_1e18_per_ohm_m_s": {"300 K": [0.045, 0.44, 4.3, 33], "600 K": [0.042, 0.42, 4.1, 32], "900 K": [0.039, 0.39, 3.8, 31]}, "conductivity_over_relaxation_time_by_axis_1e18_per_ohm_m_s": {"a": {"300 K": [0.063, 0.63, 6.0, 48], "600 K": [0.06, 0.59, 5.8, 46], "900 K": [0.056, 0.56, 5.4, 44]}, "c": {"300 K": [0.0078, 0.078, 0.74, 5.4], "600 K": [0.0073, 0.073, 0.7, 4.9], "900 K": [0.0066, 0.066, 0.64, 4.5]}}, "fermi_level_above_the_conduction_band_bottom_eV": {"300 K": [-0.08, -0.01, 0.08, 0.36], "600 K": [-0.21, -0.09, 0.05, 0.35], "900 K": [-0.37, -0.19, 0.01, 0.33]}, "conductivity_mass_in_electron_masses": {"300 K": [0.63, 0.64, 0.66, 0.84], "600 K": [0.67, 0.67, 0.69, 0.87], "900 K": [0.71, 0.72, 0.73, 0.91]}, "seebeck_mass_in_electron_masses": {"300 K": [0.87, 0.87, 0.88, 0.92], "600 K": [0.89, 0.89, 0.9, 0.94], "900 K": [0.9, 0.9, 0.91, 0.96]}, "highest_power_factor_over_relaxation_time_1e10_W_per_m_K2_s": {"300 K": 5.4, "600 K": 15, "900 K": 25}, "doping_at_that_power_factor_per_cm3": {"300 K": 7e+19, "600 K": 2e+20, "900 K": 3e+20}, "seebeck_coefficient_at_that_power_factor_microvolt_per_K": {"300 K": -130, "600 K": -136, "900 K": -146}, "gap_of_these_bands_eV": 3.64}, "ground_state": {"method": "r²SCAN", "program": "dft", "energy_above_hull_meV_per_atom": 0, "magnetic_order": "none"}, "notes_on_the_results": {"notes": ["The bands are r²SCAN's, corrected by a fit to HSE06's own levels at 60 k-points. Near the edges the fit misses a point that is left out of it by about 1 meV, on average.", "The bands have a gap of 3.64 eV, against a gap of 2.53 eV in r²SCAN with spin–orbit coupling.", "Within 0.3 eV of their bottom, the conduction bands have minima at Γ (one valley)."]}, "run_times": {"this_property": ["r²SCAN+SOC single point with band energies, 5 runs (6 atoms, 147 k-points): from 15 s (bands at 19 k-points) to 36 s (bands at 65 k-points) on 4 vCPUs, summing to 1.9 min.", "r²SCAN+SOC single point with band energies (6 atoms, 147 k-points, bands at 134 k-points): 15 s on 16 vCPUs (AMD EPYC).", "Gaussian-process model of a hybrid's correction to the bands, 3 runs: 2 s each on 4 vCPUs (AMD EPYC), summing to 6 s.", "HSE06+SOC single point with band energies, 2 runs (6 atoms, 75 k-points, light settings): 3.8 min (bands at 20 k-points) and 4.4 min (bands at 28 k-points) on 16 vCPUs.", "BoltzTraP2, band interpolation and Boltzmann transport (6 atoms, 8 bands, 228 irreducible k-points): 12 s on 4 vCPUs (AMD EPYC).", "BoltzTraP2, band interpolation and search for valleys (6 atoms, 8 bands, 228 irreducible k-points): 6 s on 4 vCPUs (AMD EPYC).", "Together these used 2.4 vCPU-hours."]}}